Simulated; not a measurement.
{"material": "amorphous SiO₂/largely crystalline HfO₂ with an oxide layer of 50% Sn and 50% W, at 10.9×10¹⁴ cations/cm²", "family": "thinner and thicker dipole layers between amorphous silica and largely crystalline hafnia", "design": {"dopant": "W", "codopant": "Sn", "share": 50, "cations": 12}, "added_cations_1e14_per_cm2": {"Sn": 5.44, "W": 5.44}, "method": "Learned potentials made this structure. NEP89 quenched the two films, and PET-MAD relaxed them, and then, with every mass set to 25 u, melted the middle of the stack at 5000 K, held it at 3200 K for 4.5 ps, cooled it to 1400 K in 9 ps and then to 100 K, and relaxed it. r²SCAN at 500 eV (PAW, Γ point, dipole correction) then relaxed it for up to 12 steps, towards 0.12 eV/Å. Atoms tagged 0 stayed where the potentials put them, and those tagged 2 moved as one body. The undoped stacks' and crystalline oxides' values were calculated beforehand in the DFT code, with the same PAW files. A threshold shift is the vacuum step of a blank, which is the same stack with a layer of HfO₂, less this stack's. The blank's layer has as many cations as this one. What HSE06 adds to the blank is taken from a blank with eight. No cell was tested for whether bonds still join the silica to the hafnia.", "check_against_measurements": "At this dose the method failed its check. With La, Al and Y, mean shifts from the blank were 0.37 V off, where predicting no shift gives 0.29, though the three came out in the measured order. From the stack with no layer, which wasn't the check's zero, they were 0.20 V off. The measured values were interpolated or scaled from other doses, and the other elements and quantities are unchecked at this one. No measured shift was compared for Sn. No measured shift was compared for W.", "limits": "There is no silicon channel, gate metal or fixed charge, and the layer was put at the interface by hand. The potentials have no explicit long-range electrostatics. PET-MAD's energies favour large dipoles more than r²SCAN's do, so it probably exaggerates differences between layers. The slab's free faces can set its gap. The melt's height is fixed by an assumed volume for each oxide, which the added thickness mostly repeats.", "note": "This is one small glass. Its step scatters from glass to glass by 0.6 to 1.2 V, depending on the layer, so only the mean of many is a prediction. A state's shares are as the DFT code divides it among the atoms, and another division would give other shares.", "zero_of_the_shifts": "The blank only adds HfO₂ to HfO₂, which should shift nothing, yet its vacuum step lies 0.41 ± 0.05 V from that of the stack with no layer, for an unknown cause. So the zero of these shifts is unsure by about that much, and those from the blank were mostly more negative than the measured ones.", "threshold_shift_of_all_cells_V": {"mean": -0.424, "standard_error": 0.084, "cells": 115, "mean_from_the_stack_with_no_layer": -0.031}, "r2SCAN": {"vacuum_step_hafnia_less_silica_eV": -0.286, "slab_gap_eV": 2.097, "highest_filled_state_shares": {"Si": 0.0, "O": 0.95, "Hf": 0.05, "W": 0.0, "Sn": 0.0}, "lowest_empty_state_shares": {"Si": 0.02, "O": 0.56, "Hf": 0.0, "W": 0.06, "Sn": 0.36}, "threshold_shift_V": -1.218, "largest_force_left_eV_per_angstrom": 0.12, "dopants": {"Sn": {"effective_coordination_number": 5.5, "oxygen_bond_angstrom": 2.057, "share_of_its_oxygens_on_Si": 0.27, "share_of_its_oxygens_on_Hf": 0.27}, "W": {"effective_coordination_number": 4.28, "oxygen_bond_angstrom": 1.822, "share_of_its_oxygens_on_Si": 0.0, "share_of_its_oxygens_on_Hf": 0.52}}, "Si_O_Si_bridges": 45, "oxygens_on_one_Si": 6, "O_O_bonds": 0}, "structure_from_the_learned_potentials": {"cell_angstrom": [10.5, 10.5, 32.0], "elements": "Si O Si O O O O O O Si O O Si O O O Si O O O Si O O O Si O O O O O Si O Si Si Si Si Si Si O O O O O Si Si O O O Si O O Si O Si Si O O Si O Si O O O O Si O O O O O Si O O Hf O O O O O O O O Hf Hf O Hf O O Hf O O O O O O O O O Hf Hf Hf Hf Hf Hf Hf O Hf O O O O O Hf Hf Hf Hf O O O Hf O O O Hf O O O Hf O O O O O Hf Hf O O O O Hf O Hf O O W O O O O O O O O O O O O O W O O O O Sn W W O O O O Sn Sn O O W O O W O Sn O O O O Sn Sn", "tags": "001010011000010001111111000001010000111000110110110101100110010001101110211221221112112121212112221212111221111211212211222211222212122112121221111111111111111111111111111111111111111111", "positions_angstrom": [[4.132, 8.754, 6.041], [2.688, 8.373, 5.339], [1.574, 8.699, 12.874], [7.721, 10.191, 6.402], [7.765, 7.839, 16.398], [3.812, 10.216, 6.649], [1.936, 1.716, 6.159], [3.661, 3.162, 10.139], [5.282, 9.199, 11.603], [5.612, 3.394, 6.753], [0.353, 2.418, 8.249], [10.269, 0.332, 6.755], [8.254, 7.881, 8.576], [9.326, 3.083, 10.415], [8.756, 3.938, 8.011], [3.432, 5.638, 8.459], [9.342, 2.672, 8.842], [1.472, 1.532, 10.481], [9.76, 5.939, 11.413], [6.211, 2.572, 10.607], [4.258, 7.941, 11.43], [5.491, 5.077, 10.268], [10.157, 3.499, 13.138], [1.476, 6.43, 10.213], [0.407, 1.832, 6.711], [3.043, 1.366, 8.429], [9.001, 9.326, 8.559], [4.945, 4.82, 6.329], [0.233, 7.231, 5.66], [0.805, 7.312, 12.773], [9.237, 6.753, 6.099], [3.617, 7.801, 9.958], [8.638, 3.799, 6.384], [2.546, 6.866, 9.084], [3.883, 5.871, 6.904], [1.753, 7.31, 6.186], [0.855, 6.068, 11.692], [6.352, 2.639, 12.211], [3.859, 0.71, 10.976], [9.83, 2.774, 5.884], [2.514, 5.866, 6.009], [5.71, 3.415, 8.357], [1.06, 9.713, 11.74], [0.875, 0.814, 11.802], [7.04, 8.724, 6.183], [7.472, 5.673, 18.681], [3.133, 8.256, 12.575], [8.46, 1.379, 8.365], [5.199, 3.561, 9.827], [7.86, 2.826, 12.658], [4.424, 7.41, 6.929], [8.424, 6.84, 11.568], [5.634, 8.903, 5.379], [5.776, 5.36, 11.824], [9.32, 2.692, 12.014], [9.16, 6.843, 7.722], [8.917, 5.226, 5.671], [3.002, 1.688, 9.996], [8.017, 7.408, 10.094], [3.354, 1.25, 6.86], [6.888, 8.104, 7.704], [7.295, 5.786, 12.081], [7.098, 3.296, 6.088], [4.581, 2.198, 6.349], [8.854, 0.055, 7.515], [4.034, 10.439, 13.612], [5.915, 1.173, 12.679], [1.863, 7.658, 7.806], [8.324, 8.047, 12.678], [4.859, 6.627, 12.144], [4.786, 0.152, 12.173], [8.114, 7.74, 5.436], [9.17, 1.567, 26.607], [2.944, 10.18, 18.497], [0.045, 4.87, 22.652], [6.361, 1.565, 26.657], [9.17, 5.07, 26.604], [5.997, 10.33, 21.14], [1.431, 3.316, 24.845], [3.926, 8.566, 26.608], [3.389, 9.972, 20.773], [5.375, 8.508, 22.755], [1.708, 8.787, 21.113], [10.465, 10.314, 26.233], [1.024, 2.078, 15.457], [3.947, 3.203, 22.472], [3.921, 1.572, 26.603], [5.298, 5.062, 22.295], [7.798, 1.567, 25.134], [0.114, 9.943, 21.864], [3.962, 6.815, 24.648], [0.528, 7.167, 21.681], [9.176, 8.568, 26.607], [1.91, 3.247, 18.003], [5.714, 8.111, 14.622], [3.918, 5.07, 26.608], [6.36, 5.065, 26.658], [3.956, 3.323, 24.648], [3.895, 3.249, 19.026], [5.215, 6.816, 26.234], [6.834, 8.527, 21.252], [2.549, 5.067, 25.132], [9.104, 3.427, 22.58], [9.291, 6.688, 22.584], [6.417, 4.962, 20.557], [6.681, 3.317, 24.844], [10.468, 6.816, 26.229], [1.788, 9.373, 14.328], [8.832, 5.991, 14.38], [8.028, 5.106, 23.068], [8.464, 0.518, 20.528], [9.207, 3.315, 24.65], [1.506, 5.262, 21.37], [6.768, 1.677, 21.379], [7.798, 5.067, 25.133], [4.274, 10.345, 22.523], [9.21, 10.315, 24.65], [1.111, 5.067, 26.655], [9.58, 3.035, 16.701], [4.276, 6.808, 22.547], [1.11, 1.565, 26.661], [6.367, 8.568, 26.659], [6.684, 10.315, 24.842], [5.21, 3.317, 26.231], [5.195, 3.014, 20.749], [8.096, 8.33, 22.804], [6.686, 6.818, 24.847], [5.218, 10.315, 26.232], [1.434, 10.317, 24.845], [3.96, 10.313, 24.651], [7.808, 3.487, 20.983], [9.21, 6.818, 24.647], [10.213, 1.772, 18.922], [2.553, 8.568, 25.134], [2.547, 1.567, 25.134], [2.863, 1.548, 22.945], [2.722, 3.712, 20.707], [1.437, 6.818, 24.84], [3.488, 10.144, 16.179], [10.461, 3.315, 26.234], [5.524, 7.083, 20.663], [7.802, 8.567, 25.135], [1.117, 8.565, 26.657], [2.778, 8.608, 22.923], [0.631, 2.191, 17.392], [0.042, 2.247, 21.599], [10.481, 5.119, 19.913], [0.878, 4.941, 15.301], [7.227, 8.68, 19.127], [9.806, 7.801, 19.132], [3.946, 1.345, 18.742], [3.285, 2.872, 14.468], [0.76, 7.746, 16.385], [2.274, 8.303, 19.137], [7.988, 1.756, 22.968], [5.523, 3.985, 12.671], [8.168, 6.458, 20.848], [1.764, 4.905, 12.331], [1.712, 6.35, 16.268], [5.344, 1.64, 22.806], [6.295, 3.521, 18.647], [5.505, 6.681, 17.299], [2.953, 6.731, 20.961], [7.569, 7.491, 14.435], [5.966, 4.824, 17.404], [6.459, 8.568, 17.534], [1.43, 0.562, 17.358], [1.175, 10.437, 19.754], [3.108, 6.91, 15.266], [4.6, 8.762, 18.23], [9.203, 4.693, 15.749], [2.645, 0.983, 14.853], [2.792, 5.062, 23.001], [2.484, 6.003, 17.85], [10.238, 0.753, 20.665], [6.395, 10.14, 16.883], [7.151, 4.568, 16.067], [9.278, 6.176, 19.073], [9.832, 5.725, 17.365], [1.542, 3.528, 13.779], [1.69, 1.468, 13.032], [4.434, 4.029, 16.981], [4.738, 5.223, 19.25], [9.809, 1.135, 11.958], [3.882, 7.047, 19.089], [3.852, 8.729, 14.755]]}, "structure_after_r2SCAN": {"cell_angstrom": [10.5, 10.5, 32.0], "elements": "Si O Si O O O O O O Si O O Si O O O Si O O O Si O O O Si O O O O O Si O Si Si Si Si Si Si O O O O O Si Si O O O Si O O Si O Si Si O O Si O Si O O O O Si O O O O O Si O O Hf O O O O O O O O Hf Hf O Hf O O Hf O O O O O O O O O Hf Hf Hf Hf Hf Hf Hf O Hf O O O O O Hf Hf Hf Hf O O O Hf O O O Hf O O O Hf O O O O O Hf Hf O O O O Hf O Hf O O W O O O O O O O O O O O O O W O O O O Sn W W O O O O Sn Sn O O W O O W O Sn O O O O Sn Sn", "tags": "001010011000010001111111000001010000111000110110110101100110010001101110211221221112112121212112221212111221111211212211222211222212122112121221111111111111111111111111111111111111111111", "positions_angstrom": [[4.132, 8.754, 6.041], [2.688, 8.373, 5.339], [1.511, 8.614, 12.813], [7.721, 10.191, 6.402], [7.922, 7.865, 16.227], [3.812, 10.216, 6.649], [1.936, 1.716, 6.159], [3.569, 3.161, 10.117], [5.234, 9.244, 11.594], [5.612, 3.394, 6.753], [0.353, 2.418, 8.249], [10.269, 0.332, 6.755], [8.254, 7.881, 8.576], [9.294, 3.051, 10.422], [8.756, 3.938, 8.011], [3.432, 5.638, 8.459], [9.342, 2.672, 8.842], [1.385, 1.444, 10.405], [9.76, 5.888, 11.306], [6.098, 2.577, 10.633], [4.265, 7.957, 11.398], [5.366, 5.073, 10.274], [10.051, 3.45, 13.17], [1.51, 6.392, 10.216], [0.407, 1.832, 6.711], [3.043, 1.366, 8.429], [9.001, 9.326, 8.559], [4.945, 4.82, 6.329], [0.233, 7.231, 5.66], [0.81, 7.189, 12.746], [9.237, 6.753, 6.099], [3.632, 7.803, 9.928], [8.638, 3.799, 6.384], [2.546, 6.866, 9.084], [3.883, 5.871, 6.904], [1.753, 7.31, 6.186], [0.844, 5.957, 11.654], [6.248, 2.645, 12.237], [3.775, 0.71, 10.971], [9.83, 2.774, 5.884], [2.514, 5.866, 6.009], [5.71, 3.415, 8.357], [0.976, 9.618, 11.675], [0.8, 0.728, 11.734], [7.04, 8.724, 6.183], [7.589, 5.447, 18.418], [3.087, 8.181, 12.518], [8.46, 1.379, 8.365], [5.112, 3.558, 9.808], [7.776, 2.746, 12.643], [4.424, 7.41, 6.929], [8.415, 6.759, 11.498], [5.634, 8.903, 5.379], [5.755, 5.355, 11.802], [9.241, 2.635, 12.016], [9.16, 6.843, 7.722], [8.917, 5.226, 5.671], [2.925, 1.677, 9.988], [7.978, 7.365, 10.054], [3.354, 1.25, 6.86], [6.888, 8.104, 7.704], [7.313, 5.659, 11.959], [7.098, 3.296, 6.088], [4.581, 2.198, 6.349], [8.854, 0.055, 7.515], [3.905, 10.342, 13.583], [5.745, 1.218, 12.743], [1.863, 7.658, 7.806], [8.267, 8.005, 12.554], [4.954, 6.699, 12.144], [4.673, 0.164, 12.192], [8.114, 7.74, 5.436], [9.302, 1.429, 26.282], [3.043, 10.09, 18.229], [0.176, 4.697, 22.282], [6.493, 1.427, 26.332], [9.303, 4.931, 26.28], [6.049, 10.222, 20.802], [1.563, 3.178, 24.52], [4.058, 8.428, 26.283], [3.437, 9.915, 20.478], [5.527, 8.415, 22.464], [1.872, 8.579, 20.764], [10.597, 10.176, 25.909], [0.684, 1.896, 15.221], [4.072, 3.084, 22.155], [4.053, 1.434, 26.278], [5.436, 4.965, 22.027], [7.93, 1.428, 24.809], [0.325, 9.754, 21.623], [4.094, 6.677, 24.323], [0.679, 7.009, 21.392], [9.309, 8.43, 26.283], [1.836, 3.169, 17.77], [5.797, 8.163, 14.698], [4.05, 4.931, 26.284], [6.492, 4.927, 26.333], [4.088, 3.185, 24.323], [3.982, 3.174, 18.704], [5.347, 6.678, 25.909], [6.986, 8.473, 20.979], [2.682, 4.929, 24.807], [9.242, 3.26, 22.252], [9.434, 6.537, 22.28], [6.588, 4.85, 20.354], [6.813, 3.178, 24.52], [10.6, 6.678, 25.904], [1.668, 9.29, 14.266], [8.934, 6.03, 14.154], [8.158, 4.947, 22.715], [8.562, 0.176, 20.329], [9.339, 3.177, 24.326], [1.654, 5.136, 21.045], [6.868, 1.539, 21.065], [7.93, 4.928, 24.809], [4.377, 10.242, 22.21], [9.342, 10.177, 24.325], [1.244, 4.929, 26.33], [9.545, 3.106, 16.606], [4.414, 6.728, 22.252], [1.243, 1.427, 26.336], [6.499, 8.43, 26.334], [6.816, 10.177, 24.517], [5.343, 3.178, 25.907], [5.34, 2.914, 20.429], [8.258, 8.192, 22.491], [6.818, 6.68, 24.522], [5.35, 10.176, 25.907], [1.566, 10.179, 24.521], [4.093, 10.175, 24.326], [7.951, 3.32, 20.638], [9.343, 6.68, 24.323], [10.171, 1.446, 18.578], [2.686, 8.429, 24.809], [2.679, 1.429, 24.81], [2.992, 1.436, 22.611], [2.849, 3.587, 20.388], [1.569, 6.68, 24.515], [3.526, 9.876, 16.079], [10.593, 3.177, 25.909], [5.684, 7.002, 20.379], [7.935, 8.428, 24.81], [1.25, 8.427, 26.332], [2.932, 8.443, 22.586], [0.542, 2.136, 17.174], [0.12, 2.028, 21.207], [10.613, 4.996, 19.555], [0.927, 4.843, 15.14], [7.436, 8.565, 18.887], [10.002, 7.672, 18.925], [4.002, 1.287, 18.431], [3.131, 2.605, 14.612], [0.963, 7.701, 16.318], [2.528, 8.152, 18.806], [8.104, 1.615, 22.641], [5.465, 4.018, 12.696], [8.318, 6.329, 20.54], [1.687, 4.723, 12.251], [1.78, 6.23, 16.149], [5.471, 1.528, 22.491], [6.34, 3.264, 18.159], [5.585, 6.651, 17.199], [3.117, 6.61, 20.636], [7.62, 7.462, 14.339], [6.068, 4.722, 17.15], [6.601, 8.656, 17.332], [1.637, 0.592, 16.97], [1.184, 10.155, 19.36], [3.162, 6.749, 15.077], [4.826, 8.815, 18.066], [9.254, 4.63, 15.431], [2.388, 0.731, 14.917], [2.915, 4.931, 22.669], [2.596, 5.839, 17.688], [10.332, 0.466, 20.392], [6.706, 10.27, 16.812], [7.194, 4.626, 15.719], [9.397, 6.075, 18.784], [9.89, 5.737, 17.025], [1.502, 3.344, 13.737], [1.665, 1.372, 12.925], [4.45, 4.117, 16.702], [4.938, 5.066, 19.039], [9.744, 1.083, 11.942], [4.164, 6.948, 18.794], [3.88, 8.578, 14.628]]}, "run_times": ["melt and quench of 2 cells with the learned potential PET-MAD, 64 runs (186 atoms): 2,515 to 9,291 s each on 4 vCPUs (AMD EPYC, Intel Xeon).", "r²SCAN relaxation, 127 runs (186 atoms): 167 to 864 s each on 16 vCPUs (AMD EPYC, Intel Xeon).", "HSE06 single point, 4 runs (186 atoms): 613 to 890 s each on 16 vCPUs (AMD EPYC)."]}